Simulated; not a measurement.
{"formula": "BaClF", "space_group": "P4/nmm", "property": "the volume at which its energy is least, and the bulk modulus", "method": {"name": "AFQMC on the volume, starting from the crystal as relaxed in r²SCAN", "program": "Our DFT code; VASP 6.6.1", "by_quantity": ["bulk modulus: AFQMC, under hydrostatic pressure; in a supercell of 6 atoms, carried to the infinite crystal by the RPA", "volume: AFQMC; in a supercell of 6 atoms, carried to the infinite crystal by the RPA"], "in_general": "Auxiliary-field quantum Monte Carlo (AFQMC), without a constraint, in a supercell of up to 168 electrons, carried to the infinite crystal by Hartree–Fock and the random-phase approximation (RPA). It takes three volumes, without vibrations. For twelve simple crystals its volumes lay 0.9% above the measurements in Goldzak et al. (2022) on average, and r²SCAN's 1.2%. Its bulk moduli missed by 2% (at most 8%), and r²SCAN's by 3%. Our DFT code does the random walk, with harder atomic datasets than a ground state's, at their own cutoff. VASP gives Hartree–Fock and the RPA. Our own scripts choose the supercells, extrapolate in the basis and the k-mesh, and add the parts.", "caveats": ["Our DFT code calculated the energy by auxiliary-field quantum Monte Carlo (AFQMC) at 21.19, 23.42 and 25.88 Å³ per atom, in a supercell of 6 atoms at one k-point, with a basis made from PBEsol's orbitals. VASP carried it to the infinite crystal by the random-phase approximation (RPA) on Hartree–Fock orbitals. The cell's shape changes as it does under a slight pressure in r²SCAN. At each volume, r²SCAN relaxed the atoms.", "The errors are judged from the walk's noise, and from our tests on other crystals against measurements and in larger supercells."]}, "notes": ["Our DFT code calculated the energy by auxiliary-field quantum Monte Carlo (AFQMC) at 21.19, 23.42 and 25.88 Å³ per atom, in a supercell of 6 atoms at one k-point, with a basis made from PBEsol's orbitals. VASP carried it to the infinite crystal by the random-phase approximation (RPA) on Hartree–Fock orbitals. The cell's shape changes as it does under a slight pressure in r²SCAN. At each volume, r²SCAN relaxed the atoms.", "The errors are judged from the walk's noise, and from our tests on other crystals against measurements and in larger supercells. The curve's shape is r²SCAN's: the volume takes only its slope from AFQMC, and the bulk modulus its curvature too."], "values": {"volume_by_AFQMC_in_Å³_per_atom": 22.95, "correction_by_AFQMC_to_the_volume_in_%": -2, "bulk_modulus_by_AFQMC_in_GPa": 52}, "structure": {"origin_choice": 2, "cell": {"a": 4.405, "c": 7.242}, "sites": [["Ba", "2c", 0.25, 0.25, 0.2039], ["Cl", "2c", 0.25, 0.25, 0.6495], ["F", "2a", 0.75, 0.25, 0]], "relaxed_in": "r²SCAN", "starting_structure": "a measured one from the Crystallography Open Database"}, "notes_on_the_results": {"notes": ["Volume by AFQMC: 22.95 ± 0.40 Å³ per atom, with the atoms at rest, which is 2.0% smaller than r²SCAN's 23.42.", "Bulk modulus by AFQMC: 52 ± 6 GPa, at that volume. On the same path r²SCAN gives 46 GPa, at its own volume.", "From the smallest volume to the largest, AFQMC's energy changes by 21 meV per atom, and r²SCAN's by −6. Of AFQMC's, Hartree–Fock gives −129, the RPA's correlation 131 and the walk 19.", "Found in the same way, and set against r²SCAN's, the volume with Hartree–Fock alone is far over 5% larger, and with the RPA on Hartree–Fock orbitals it is about 1% smaller."], "on_the_method": {"uncertainty_of_the_calculation": {"bulk modulus": "6.0 GPa", "volume": "0.4 Å³ per atom"}}}, "run_times": {"this_calculation": ["Our DFT code, PBEsol ground state (6 atoms, 18 k-points): 2 s on 4 vCPUs (AMD EPYC).", "Our DFT code, r²SCAN relaxation in a fixed cell, 5 runs (6 atoms, 294 k-points): from 8 s (1 step) to 20 s (4 steps) on 4 vCPUs (AMD EPYC), summing to 76 s.", "Our DFT code, free-projection AFQMC energy with its PBEsol orbitals, 3 runs (6 atoms, 1 k-point, 44 correlated electrons, 143 orbitals): from 2.5 min (statistical error of 0.7 meV per atom) to 4.7 min (statistical error of 1.0 meV per atom) on 16 vCPUs (AMD EPYC), summing to 11 min."]}}